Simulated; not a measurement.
{"formula": "Ca3Fe2Si3O12", "space_group": "Ia-3d", "property": "relaxed structure and ground state", "method": {"name": "r²SCAN", "program": "VASP 6.6.1", "in_general": "The crystal is relaxed with density functional theory in VASP, a plane-wave PAW code, using r²SCAN, a meta-GGA functional, with spin. DFT starts from a learned potential's guess (PET-MAD or PET-OMat) where that lies near the starting structure, and from the starting structure too where the guess goes far. A few collinear magnetic orders are tried wherever a moment survives, and the relaxation keeps the starting symmetry unless such an order lowers it. All this is at 0 K, for perfectly ordered crystals, without zero-point energy, spin–orbit coupling, a Hubbard U or long-range dispersion forces. VASP gives the energies, forces and stresses, and our own optimiser moves the atoms and the cell, with the stress corrected for the finite cutoff."}, "structure": {"cell": {"a": 12.059}, "sites": [["Ca", "24c", 0.125, 0, 0.25], ["Fe", "16a", 0, 0, 0], ["Si", "24d", 0.375, 0, 0.25], ["O", "96h", 0.0395, 0.0491, 0.6556]], "relaxed_in": "r²SCAN", "starting_structure": "a measured one from the Crystallography Open Database", "before_relaxation": {"space_group": "Ia-3d", "cell": {"a": 12.064}, "sites": [["Ca", "24c", 0.125, 0, 0.25], ["Fe", "16a", 0, 0, 0], ["Si", "24d", 0.375, 0, 0.25], ["O", "96h", 0.0393, 0.0486, 0.6554]]}}, "values": {"volume_Å3_per_atom": 10.96, "density_g_per_cm3": 3.85, "formation_energy_eV_per_atom": -2.889, "cohesive_energy_eV_per_atom": 6.05, "band_gap_eV": 2.02, "least_direct_gap_eV": 2.02, "magnetic_order": "antiferromagnetic", "net_spin_moment_μB_per_formula_unit": 0.0, "largest_atomic_spin_moment_μB": 3.99}, "measured": ["Measured at an unlisted temperature: a = 12.064 Å (Pilati et al., Acta Crystallographica B, 1996; COD 2101484). The relaxed volume is 0.1% smaller. In the measured cell, the relaxed fractional coordinates put every atom within 0.01 Å of its measured place."], "notes_on_the_results": {"notes": ["Relaxed Ca₃Fe₂Si₃O₁₂: space group Ia-3d, 80 atoms in the primitive cell, 10.96 Å³ per atom, 3.85 g/cm³", "Neighbours: Ca has 8 O (4 at 2.36 and 4 at 2.50 Å). Fe has 6 O at 2.02 Å [FeO₆ octahedron]. Si has 4 O at 1.65 Å [SiO₄ tetrahedron, angles 102 to 113°]. O has 1 Si at 1.65 Å, 1 Fe at 2.02 Å (Si–O–Fe 133°) and 2 Ca at 2.36 and 2.50 Å. The shortest Ca–Si distance is 3.01 Å, Ca–Fe 3.37 Å, Fe–Si 3.37 Å, Ca–Ca 3.69 Å and Si–Si 3.69 Å.", "Formation energy: −2.889 eV per atom, from fcc Ca (space group Fm-3m), ferromagnetic bcc Fe (space group Im-3m), Si (space group Fd-3m) and O₂ molecules.", "Magnetism: antiferromagnetic, with no net moment. Spins are opposed in half of the Fe–Fe pairs at 5.22 Å and in 2/3 at 6.03 Å. The moments within atomic spheres, whose radii are about 0.4 of each atom's shortest bond and so grow with it, are Fe ±3.99, O ±0.09 μB. A doubled cell would be over our limit of 80 atoms, so spins that are one cell apart were parallel in every start.", "This is the lowest state found from five collinear starts. On the structure relaxed from parallel spins, rougher runs with fewer k-points give the states these energies in meV per Fe, by the share of Fe–Fe pairs that are opposed: this order (half at 5.22 Å), −10.1; all at 5.22 Å, −9.1; parallel, 0; no moments, +2013. With the full k-points, and relaxed only where that promised a gain, this state lies 10.1 meV per Fe below parallel spins. This order promised next to none, so its structure is the one to which the parallel start relaxed. In the list, the state at +2013 is a metal.", "Band gap (r²SCAN): 2.02 eV, direct, at Γ. The valence bands are as high at N, to within 0.01 eV."]}, "run_times": {"this_calculation": ["The learned potential PET-OMat, first guess at the structure, which DFT may not use (80 atoms): 8 s on 4 vCPUs (Intel Xeon).", "VASP, r²SCAN single point, 8 runs (80 atoms, spin-polarised): from 17 min (2×2×2 k-mesh, light settings) to 1.7 h (3×3×3 k-mesh) on 16 vCPUs, summing to 5.6 h.", "VASP, r²SCAN single point (80 atoms, 2×2×2 k-mesh, light settings): 32 min on 4 vCPUs (AMD EPYC).", "The learned potential PET-OMat, finite-difference Hessian to precondition DFT's relaxation (80 atoms): 12 s on 4 vCPUs (AMD EPYC).", "VASP, r²SCAN relaxation (80 atoms, 2×2×2 k-mesh, spin-polarised, 2 steps): 48 min on 16 vCPUs (Intel Xeon).", "VASP, r²SCAN single point with band energies (80 atoms, 3×3×3 k-mesh, bands at 27 k-points, spin-polarised): 3.6 h on 32 vCPUs (AMD EPYC).", "Together these used 219 vCPU-hours."]}}